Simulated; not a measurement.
{"material": "amorphous Hf₅₉Nb₂₃Al₁₈ oxide", "family": "amorphous high-κ oxides", "design": {"base": "Hf", "second": "Nb", "second_percent": 23, "third": "Al", "third_percent": 18, "fourth": null, "fourth_percent": 0, "nitrogen": 0}, "nominal_atomic_percent": {"Al": 5.95, "Hf": 19.5, "Nb": 7.6, "O": 66.94}, "method": "One cell of this glass, which learned potentials quenched from the melt and DFT then relaxed. One cell's values scatter about the glass's. Springs kept the hot anions from pairing. So fast a quench leaves more disorder than a real glass has, and the composition may really crystallise or unmix. VASP then calculated the cells in r²SCAN+rVV10 at one k-point, without spin. A cell counts as relaxed if no force is over 0.15 eV/Å. A learned potential proposes how the ions follow a strain or a field, and directions in which it slides are pinned. That can leave one cell's modulus a fifth too high. The moduli are Voigt's averages, an upper bound. Neighbours are counted within 1.32 times the cation's usual distance to its three nearest anions, and their means are over the cations. The mean bond length averages each kind of bond's median. The formation energy is from the elements' crystals and molecules, whose runs had their own cutoff and k-meshes, with no correction. The electrons' responses are plain r²SCAN's. The spectrum is of independent electrons on a finer mesh, with the empty bands raised by HSE06's shift. Tauc's line is fitted where α is 30,000 to 200,000 per cm, and no gap is given where it ends well below the cells' lowest transitions. The index is at 633 nm, from ε∞ in a finite field, with that spectrum's dispersion.", "check_against_measurements": {"summary": "Against measurements on dense films and bulk glasses of oxides and oxynitrides, this method's mean error, and its root-mean-square error in a change, were: density 1% low and 5% (45 cases); Young's modulus 18% low and 21% (29 cases); index 1% high and 3% (34 cases); dielectric constant κ 3% low and 37% (76 cases); Tauc gap 13% low and 23% (31 cases, and 1 with no value). Over amorphous materials of all sorts, they were 1% high and 2% for 50 bond lengths, and 1% high and 13% for 53 coordination numbers. No formation energy or thermal conductivity was compared.", "properties": {"density": {"bar": "met", "least_change_taken_as_resolved": "12%"}, "Young's modulus": {"bar": "missed, with an error in a change of 21% (23% among films), against a bar of 11% and 64% for predicting no change", "least_change_taken_as_resolved": "26%"}, "refractive index": {"bar": "missed, with an error in a change of 4.1% among films, against a bar of 3.5% and 19% for predicting no change", "least_change_taken_as_resolved": "7%"}, "dielectric constant κ": {"bar": "missed, with an error in a change of 37% (45% among films), against a bar of 15% and 90% for predicting no change", "least_change_taken_as_resolved": "57%"}, "Tauc gap": {"bar": "missed, with an error in a change of 23%, against a bar of 9% and 39% for predicting no change", "least_change_taken_as_resolved": "26%"}, "mean bond length": {"bar": "missed, with an error in a change of 2.7% among films, against a bar of 2% and 22% for predicting no change", "least_change_taken_as_resolved": "4%"}, "mean coordination number": {"bar": "missed, with an error in a change of 13% (15% among films), against a bar of 10% and 69% for predicting no change", "least_change_taken_as_resolved": "17%"}}}, "atoms_in_the_cell": {"Al": 6, "Hf": 20, "Nb": 8, "O": 69}, "density_g_per_cm3": 7.401, "youngs_modulus_gpa": 132.504, "mean_coordination": 6.029, "mean_bond_length_angstrom": 2.039, "formation_energy_ev_per_atom": -3.43, "bulk_modulus_gpa": 115.438, "shear_modulus_gpa": 50.624, "failures": [], "structure_from_the_learned_potential": {"cubic_cell_side_angstrom": 10.85, "positions_angstrom": {"Al": [[10.657, 2.88, 4.823], [2.154, 6.202, 9.174], [10.751, 7.636, 5.002], [8.701, 9.381, 6.081], [0.757, 4.937, 6.707], [3.115, 0.586, 10.427]], "Hf": [[3.258, 7.438, 3.606], [8.562, 8.184, 2.76], [7.7, 2.046, 6.841], [4.498, 8.29, 0.379], [7.858, 3.844, 4.036], [9.94, 1.02, 1.993], [6.498, 5.706, 1.264], [8.126, 5.628, 7.194], [1.057, 10.344, 4.46], [0.452, 5.342, 3.294], [1.086, 3.003, 10.67], [2.134, 2.152, 2.851], [9.452, 10.76, 9.4], [10.328, 7.747, 8.123], [5.189, 2.497, 1.326], [4.685, 2.488, 5.236], [4.49, 10.468, 2.756], [3.091, 9.173, 8.263], [7.46, 0.449, 3.835], [8.315, 2.978, 9.97]], "Nb": [[4.18, 2.566, 8.373], [5.678, 9.298, 5.575], [3.215, 5.298, 0.976], [1.411, 1.566, 7.445], [6.794, 8.258, 9.022], [9.804, 5.93, 0.014], [1.231, 9.288, 0.837], [4.324, 5.832, 7.008]], "O": [[2.924, 6.905, 10.772], [6.033, 1.006, 2.497], [7.495, 9.111, 4.488], [10.775, 9.455, 10.282], [7.813, 3.85, 8.095], [8.563, 1.945, 3.088], [4.852, 8.657, 3.984], [10.844, 5.226, 1.315], [6.958, 8.932, 7.037], [8.626, 10.255, 2.452], [6.556, 4.068, 2.502], [5.465, 0.156, 4.801], [8.422, 7.03, 8.825], [4.527, 4.314, 8.497], [5.659, 1.971, 7.262], [4.888, 4.508, 0.57], [0.799, 7.744, 1.447], [10.144, 9.393, 4.877], [2.791, 0.398, 3.829], [1.59, 8.317, 4.397], [6.782, 2.543, 0.205], [7.779, 9.534, 9.806], [4.177, 9.364, 6.608], [4.091, 2.722, 3.351], [10.194, 3.835, 10.053], [2.943, 0.363, 8.549], [7.176, 6.852, 2.692], [6.088, 6.426, 7.48], [10.01, 7.032, 3.501], [3.854, 6.771, 5.453], [1.387, 0.058, 6.324], [4.702, 4.329, 5.854], [0.197, 1.325, 4.025], [9.052, 7.384, 0.869], [6.162, 7.158, 10.547], [8.162, 1.345, 8.653], [9.526, 9.598, 7.726], [10.821, 1.15, 8.483], [2.199, 5.344, 7.563], [0.39, 2.525, 1.725], [5.593, 9.463, 1.44], [0.659, 3.137, 6.445], [9.077, 2.888, 5.692], [9.384, 7.57, 6.262], [1.331, 8.354, 7.809], [8.065, 4.975, 0.077], [2.894, 9.556, 10.455], [9.824, 4.118, 3.71], [0.575, 10.395, 2.266], [3.235, 2.141, 6.587], [10.165, 5.564, 7.496], [2.128, 4.772, 10.274], [4.404, 1.873, 10.135], [7.634, 5.272, 5.351], [9.328, 1.301, 0.112], [6.705, 2.385, 4.905], [3.58, 7.116, 8.388], [8.115, 0.29, 5.856], [3.687, 0.865, 1.364], [0.345, 6.623, 9.652], [0.692, 5.985, 5.25], [4.573, 6.68, 1.844], [1.484, 1.036, 10.815], [2.411, 5.777, 2.73], [2.7, 3.383, 1.285], [5.06, 9.069, 9.259], [2.17, 2.745, 8.818], [3.09, 8.949, 2.078], [1.397, 3.601, 4.018]]}}, "structure_relaxed_by_dft": {"cubic_cell_side_angstrom": 10.777, "positions_angstrom": {"Al": [[10.571, 2.924, 4.692], [2.11, 6.442, 9.043], [10.685, 7.568, 4.984], [8.632, 9.279, 6.057], [0.884, 4.933, 6.583], [2.999, 0.66, 10.422]], "Hf": [[3.317, 7.386, 3.609], [8.396, 8.062, 2.799], [7.656, 1.988, 6.78], [4.456, 8.311, 0.325], [7.79, 3.784, 3.971], [9.873, 0.927, 1.993], [6.458, 5.708, 1.235], [8.172, 5.506, 7.127], [1.086, 10.271, 4.476], [0.413, 5.416, 3.118], [1.054, 3.166, 10.587], [2.081, 2.152, 2.791], [9.448, 10.647, 9.368], [10.263, 7.652, 8.117], [5.122, 2.548, 1.343], [4.624, 2.522, 5.176], [4.442, 10.462, 2.771], [3.163, 9.24, 8.247], [7.363, 0.374, 3.855], [8.195, 2.833, 9.886]], "Nb": [[4.118, 2.52, 8.32], [5.53, 8.876, 5.505], [3.16, 5.359, 0.919], [1.367, 1.6, 7.359], [6.757, 8.159, 8.929], [9.63, 5.749, 10.704], [1.245, 8.894, 0.93], [4.415, 5.776, 7.112]], "O": [[2.625, 7.148, 0.032], [5.939, 1.07, 2.535], [7.442, 8.96, 4.527], [10.726, 9.287, 10.303], [7.793, 3.744, 8.011], [8.508, 1.873, 3.102], [4.881, 8.624, 3.692], [0.103, 5.026, 1.13], [6.922, 8.783, 6.979], [8.526, 10.107, 2.445], [6.479, 4.023, 2.442], [5.449, 10.726, 4.73], [8.469, 6.866, 8.861], [4.578, 4.288, 8.439], [5.602, 1.991, 7.215], [4.839, 4.544, 0.534], [0.637, 7.491, 1.792], [10.1, 9.305, 4.862], [2.784, 0.451, 3.858], [1.672, 8.264, 4.45], [6.676, 2.416, 0.196], [7.821, 9.364, 9.731], [4.195, 9.506, 6.595], [4.016, 2.802, 3.322], [10.038, 3.803, 9.876], [2.93, 0.483, 8.502], [6.953, 6.785, 2.793], [6.204, 6.334, 7.578], [9.8, 6.93, 3.588], [4.377, 7.108, 5.506], [1.421, 10.748, 6.362], [4.563, 4.418, 5.765], [0.222, 1.311, 3.988], [8.821, 7.076, 0.966], [6.091, 7.118, 10.451], [8.053, 1.2, 8.585], [9.544, 9.499, 7.673], [10.669, 1.171, 8.332], [2.322, 5.477, 7.411], [0.342, 2.46, 1.678], [5.488, 9.566, 1.303], [0.697, 3.152, 6.308], [9.026, 2.885, 5.619], [9.328, 7.47, 6.26], [1.485, 8.074, 8.07], [7.898, 4.8, 0.014], [2.879, 9.614, 10.402], [9.713, 4.162, 3.584], [0.632, 10.239, 2.202], [3.204, 2.125, 6.51], [10.225, 5.504, 7.427], [2.239, 4.91, 10.066], [4.305, 1.911, 10.098], [7.528, 5.189, 5.327], [9.227, 1.238, 0.12], [6.631, 2.328, 4.889], [3.77, 7.109, 8.473], [8.13, 0.262, 5.809], [3.523, 0.971, 1.417], [0.271, 6.524, 9.66], [0.76, 5.966, 5.141], [4.518, 6.697, 1.738], [1.388, 1.227, 10.598], [2.451, 5.759, 2.727], [2.616, 3.488, 1.255], [5.092, 9.13, 9.171], [2.103, 2.863, 8.67], [3.009, 8.854, 2.093], [1.33, 3.657, 3.885]]}}, "run_times": ["melt and quench on the learned potential PET-MAD-S 1.6 (with VASP's single points, to correct its pressure), 6 runs (102 to 103 atoms): 7,420 to 8,593 s each on 4 vCPUs (AMD EPYC).", "r²SCAN+rVV10 relaxation in VASP, 6 runs (102 to 103 atoms): 278 to 763 s each on 16 vCPUs (AMD EPYC, Intel Xeon).", "r²SCAN response to a field in VASP, 4 runs (102 to 103 atoms): 1,855 to 2,307 s each on 16 vCPUs (AMD EPYC).", "r²SCAN+rVV10 force constants in VASP, 4 runs (102 to 103 atoms): 578 to 1,074 s each on 16 vCPUs (AMD EPYC, Intel Xeon).", "r²SCAN+rVV10 elastic constants in VASP, 6 runs (102 to 103 atoms): 913 to 1,462 s each on 16 vCPUs (AMD EPYC).", "HSE06 levels in VASP, 4 runs (102 to 103 atoms): 204 to 348 s each on 16 vCPUs (AMD EPYC).", "r²SCAN optical spectrum in VASP, 4 runs (102 to 103 atoms): 586 to 820 s each on 16 vCPUs (AMD EPYC)."]}